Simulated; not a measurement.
{"material": "amorphous SiO₂/largely crystalline HfO₂ with an oxide layer of 75% Tl and 25% Al", "family": "dipole layers between amorphous silica and largely crystalline hafnia", "design": {"dopant": "Al", "codopant": "Tl", "share": 75}, "added_cations_1e14_per_cm2": {"Al": 1.81, "Tl": 5.44}, "method": "Learned potentials made this structure. NEP89 quenched the two films, and PET-MAD relaxed them, and then, with every mass set to 25 u, melted the middle of the stack at 5000 K, held it at 3200 K for 4.5 ps, cooled it to 1400 K in 9 ps and then to 100 K, and relaxed it. r²SCAN at 500 eV (PAW, Γ point, dipole correction) then relaxed it for up to 12 steps, towards 0.12 eV/Å. Atoms tagged 0 stayed where the potentials put them, and those tagged 2 moved as one body. The undoped stacks' and crystalline oxides' values were calculated beforehand in the DFT code, with the same PAW files. A threshold shift is the vacuum step of a blank, which is the same stack with a layer of HfO₂, less this stack's.", "check_against_measurements": "This method missed its check: for six elements, differences between mean shifts were 0.32 V off, where 0.25 was allowed and predicting no change gives 0.44. That supports a large change's direction, and not its size. The other quantities are unchecked. Measured with Al alone, in other stacks: +40 mV for each 10¹⁴/cm² (Suarez-Segovia et al., IEEE Electron Device Letters), and +0.12 V for 0.56 nm of its oxide (Zheng et al., IEEE Transactions on Electron Devices, 2022). No measured shift was compared for Tl.", "limits": "There is no silicon channel, gate metal or fixed charge, and the layer was put at the interface by hand. The potentials have no explicit long-range electrostatics. PET-MAD's energies favour large dipoles more than r²SCAN's do, so it probably exaggerates differences between layers. The slab's free faces can set its gap. The melt's height is fixed by an assumed volume for each oxide, which the added thickness mostly repeats.", "note": "This is one small glass. Its step scatters from glass to glass by 0.6 to 1.2 V, depending on the layer, so only the mean of many is a prediction. A state's shares are as the DFT code divides it among the atoms, and another division would give other shares.", "zero_of_the_shifts": "The blank only adds HfO₂ to HfO₂, which should shift nothing, yet its vacuum step lies 0.26 ± 0.05 V from that of the stack with no layer, for an unknown cause. So the zero of these shifts is unsure by about that much, and those from the blank were mostly more negative than the measured ones.", "threshold_shift_of_all_cells_V": {"mean": -1.077, "standard_error": 0.091, "cells": 123, "mean_from_the_stack_with_no_layer": -0.815}, "r2SCAN": {"vacuum_step_hafnia_less_silica_eV": -0.288, "slab_gap_eV": 3.897, "highest_filled_state_shares": {"Si": 0.02, "O": 0.64, "Hf": 0.02, "Tl": 0.32, "Al": 0.01}, "lowest_empty_state_shares": {"Si": 0.03, "O": 0.32, "Hf": 0.02, "Tl": 0.62, "Al": 0.0}, "threshold_shift_V": -1.238, "largest_force_left_eV_per_angstrom": 0.059, "dopants": {"Al": {"effective_coordination_number": 4.36, "oxygen_bond_angstrom": 1.812, "share_of_its_oxygens_on_Si": 0.11, "share_of_its_oxygens_on_Hf": 0.89}, "Tl": {"effective_coordination_number": 2.65, "oxygen_bond_angstrom": 2.562, "share_of_its_oxygens_on_Si": 0.71, "share_of_its_oxygens_on_Hf": 0.64}}, "Si_O_Si_bridges": 43, "oxygens_on_one_Si": 10, "O_O_bonds": 0}, "structure_from_the_learned_potentials": {"cell_angstrom": [10.5, 10.5, 29.0], "elements": "Si Si O O Si O Si O Si Si O O O O O O Si O O Si O O Si O O O O O Si O O O O Si O O Si Si O O Si O Si Si O O Si Si O O O O O O Si O O O O O O O Si O O Si O Si Si O O Si O O O Hf Hf O Hf Hf O Hf Hf O O O O O O Hf O O O O O O O O O Hf Hf O O O Hf Hf O O O Hf O O O O Hf O Hf O O Hf Hf O Hf Hf Hf Hf O O O O O Hf O Hf O O O O O Hf O O O Hf O Tl Tl Al Al O O Tl O Tl Tl Tl O O", "tags": "10101111000111100010000110110000000110011110001110101001110001100001000111221222111212212211122122212112111212222121112212112121112222112121112211111111111111", "positions_angstrom": [[8.255, 7.988, 16.405], [3.743, 7.962, 6.121], [4.326, 1.226, 14.527], [6.683, 7.696, 8.016], [9.362, 1.759, 11.792], [1.162, 7.744, 9.499], [7.853, 9.642, 11.021], [2.73, 5.646, 9.198], [7.82, 4.75, 7.174], [2.595, 2.684, 7.45], [5.491, 1.182, 6.287], [1.855, 2.255, 14.342], [7.394, 5.525, 12.498], [3.6, 2.86, 12.521], [6.469, 9.861, 10.147], [7.615, 5.301, 8.692], [2.109, 6.927, 8.43], [10.08, 1.79, 8.286], [6.389, 6.722, 10.457], [6.416, 6.373, 8.9], [4.412, 10.348, 8.249], [3.906, 3.559, 7.769], [4.159, 0.345, 6.713], [8.222, 0.59, 11.692], [7.592, 8.361, 12.025], [9.396, 4.462, 7.01], [7.522, 3.514, 14.162], [4.616, 1.268, 10.654], [6.806, 7.455, 6.404], [1.114, 6.364, 7.298], [6.284, 1.548, 8.784], [2.072, 2.208, 8.886], [2.573, 7.153, 5.269], [4.028, 4.717, 8.89], [5.128, 5.672, 8.237], [0.115, 1.661, 10.747], [10.449, 8.849, 9.266], [6.64, 1.864, 7.218], [7.368, 5.939, 6.148], [2.379, 5.848, 16.603], [0.564, 1.304, 14.408], [7.88, 6.414, 16.439], [3.457, 2.518, 14.128], [9.496, 8.738, 6.476], [3.752, 9.564, 5.821], [1.523, 3.654, 6.777], [4.683, 2.778, 11.333], [0.736, 1.315, 9.297], [6.137, 3.146, 11.916], [0.493, 5.216, 5.081], [9.171, 6.61, 10.893], [6.892, 3.44, 6.941], [2.707, 0.43, 18.526], [9.544, 8.254, 8.037], [1.056, 6.641, 5.706], [9.295, 9.299, 10.309], [0.878, 10.206, 9.091], [4.374, 3.967, 10.265], [3.296, 7.754, 7.685], [2.926, 1.389, 6.56], [8.011, 1.134, 6.821], [8.679, 3.243, 11.715], [7.409, 3.869, 12.62], [10.473, 7.84, 5.524], [5.292, 7.533, 5.788], [9.605, 1.288, 6.792], [10.063, 10.273, 6.411], [5.394, 0.422, 9.491], [0.107, 3.94, 6.073], [7.954, 8.522, 5.934], [10.096, 2.412, 5.684], [7.71, 6.77, 11.456], [3.219, 2.269, 20.096], [8.156, 3.861, 18.06], [1.887, 3.985, 22.102], [8.607, 0.484, 23.484], [7.03, 2.196, 18.668], [4.605, 7.49, 21.909], [3.36, 0.486, 23.494], [6.021, 2.236, 22.383], [5.714, 9.287, 20.281], [10.33, 10.083, 16.458], [1.718, 2.195, 18.69], [9.858, 3.989, 21.898], [0.508, 2.225, 20.284], [9.856, 0.487, 21.902], [4.656, 2.24, 23.86], [8.467, 9.25, 20.065], [4.606, 0.49, 21.906], [0.774, 5.736, 22.384], [0.413, 5.686, 20.284], [3.337, 5.806, 19.589], [9.31, 8.568, 15.316], [9.855, 7.488, 21.899], [1.886, 7.488, 22.104], [10.065, 1.666, 13.213], [9.904, 2.239, 23.858], [7.464, 9.237, 23.908], [7.463, 5.732, 23.913], [7.027, 9.4, 18.541], [6.021, 9.236, 22.386], [3.059, 3.735, 17.989], [5.207, 5.601, 16.756], [2.213, 2.237, 23.919], [9.77, 7.588, 19.734], [9.577, 0.53, 19.813], [6.196, 7.482, 18.528], [2.214, 9.237, 23.918], [1.496, 9.298, 16.942], [3.358, 7.487, 23.496], [7.136, 0.486, 22.092], [4.606, 3.994, 21.908], [1.886, 0.487, 22.106], [3.357, 8.812, 19.453], [0.773, 2.236, 22.387], [5.742, 2.189, 20.284], [6.8, 5.516, 18.045], [8.541, 5.99, 19.376], [9.905, 9.233, 23.858], [8.61, 7.483, 23.485], [9.516, 4.142, 19.71], [7.462, 2.234, 23.907], [4.291, 0.406, 19.787], [4.693, 7.388, 19.846], [0.772, 9.236, 22.387], [1.701, 5.64, 18.41], [7.136, 3.987, 22.093], [5.805, 5.549, 20.184], [0.968, 7.491, 18.606], [0.864, 10.209, 14.525], [7.132, 7.484, 22.1], [3.358, 3.986, 23.495], [9.905, 5.734, 23.855], [8.609, 3.984, 23.483], [0.59, 9.411, 20.164], [0.25, 0.741, 18.202], [4.656, 5.737, 23.87], [10.232, 1.52, 15.783], [2.213, 5.737, 23.915], [4.384, 3.924, 19.759], [3.876, 3.783, 15.043], [8.473, 2.315, 20.078], [4.658, 9.239, 23.864], [6.019, 5.734, 22.391], [8.212, 0.568, 18.177], [0.201, 7.987, 13.42], [6.385, 1.862, 15.544], [3.706, 4.697, 16.506], [1.789, 9.232, 18.71], [6.964, 8.968, 16.489], [5.687, 3.704, 18.267], [9.536, 4.225, 15.544], [9.054, 8.447, 17.802], [0.208, 4.912, 10.766], [5.71, 6.69, 14.687], [3.53, 9.521, 15.414], [5.663, 0.493, 18.328], [0.461, 3.972, 18.299]]}, "structure_after_r2SCAN": {"cell_angstrom": [10.5, 10.5, 29.0], "elements": "Si Si O O Si O Si O Si Si O O O O O O Si O O Si O O Si O O O O O Si O O O O Si O O Si Si O O Si O Si Si O O Si Si O O O O O O Si O O O O O O O Si O O Si O Si Si O O Si O O O Hf Hf O Hf Hf O Hf Hf O O O O O O Hf O O O O O O O O O Hf Hf O O O Hf Hf O O O Hf O O O O Hf O Hf O O Hf Hf O Hf Hf Hf Hf O O O O O Hf O Hf O O O O O Hf O O O Hf O Tl Tl Al Al O O Tl O Tl Tl Tl O O", "tags": "10101111000111100010000110110000000110011110001110101001110001100001000111221222111212212211122122212112111212222121112212112121112222112121112211111111111111", "positions_angstrom": [[8.476, 7.633, 16.502], [3.743, 7.962, 6.121], [4.411, 0.961, 14.366], [6.683, 7.696, 8.016], [9.404, 1.68, 11.87], [1.164, 7.751, 9.487], [7.846, 9.629, 11.025], [2.729, 5.644, 9.192], [7.82, 4.75, 7.174], [2.595, 2.684, 7.45], [5.491, 1.182, 6.287], [1.934, 2.009, 14.299], [7.458, 5.493, 12.486], [3.694, 2.831, 12.563], [6.468, 9.847, 10.134], [7.615, 5.301, 8.692], [2.109, 6.927, 8.43], [10.08, 1.79, 8.286], [6.368, 6.69, 10.461], [6.416, 6.373, 8.9], [4.412, 10.348, 8.249], [3.906, 3.559, 7.769], [4.159, 0.345, 6.713], [8.204, 0.578, 11.686], [7.586, 8.341, 12.015], [9.396, 4.462, 7.01], [7.453, 3.492, 14.209], [4.632, 1.27, 10.654], [6.806, 7.455, 6.404], [1.114, 6.364, 7.298], [6.284, 1.548, 8.784], [2.072, 2.208, 8.886], [2.573, 7.153, 5.269], [4.028, 4.717, 8.89], [5.128, 5.672, 8.237], [0.117, 1.64, 10.764], [10.446, 8.851, 9.274], [6.64, 1.864, 7.218], [7.368, 5.939, 6.148], [2.582, 5.514, 16.723], [0.657, 1.043, 14.443], [8.098, 6.058, 16.557], [3.54, 2.284, 14.115], [9.496, 8.738, 6.476], [3.752, 9.564, 5.821], [1.523, 3.654, 6.777], [4.732, 2.78, 11.337], [0.735, 1.318, 9.311], [6.218, 3.152, 11.837], [0.493, 5.216, 5.081], [9.128, 6.628, 10.801], [6.892, 3.44, 6.941], [2.892, 0.062, 18.633], [9.544, 8.254, 8.037], [1.056, 6.641, 5.706], [9.286, 9.308, 10.299], [0.875, 10.209, 9.089], [4.371, 3.959, 10.264], [3.296, 7.754, 7.685], [2.926, 1.389, 6.56], [8.011, 1.134, 6.821], [8.777, 3.187, 11.876], [7.442, 3.84, 12.666], [10.473, 7.84, 5.524], [5.292, 7.533, 5.788], [9.605, 1.288, 6.792], [10.063, 10.273, 6.411], [5.397, 0.42, 9.496], [0.107, 3.94, 6.073], [7.954, 8.522, 5.934], [10.096, 2.412, 5.684], [7.699, 6.753, 11.455], [3.416, 1.905, 20.193], [8.368, 3.493, 18.159], [2.075, 3.615, 22.196], [8.794, 0.114, 23.578], [7.236, 1.828, 18.775], [4.793, 7.12, 22.002], [3.548, 0.116, 23.587], [6.209, 1.865, 22.477], [5.902, 8.922, 20.369], [10.509, 9.779, 16.529], [1.922, 1.836, 18.796], [10.045, 3.618, 21.991], [0.702, 1.855, 20.376], [10.044, 0.117, 21.995], [4.844, 1.869, 23.954], [8.66, 8.88, 20.149], [4.794, 0.12, 21.999], [0.961, 5.366, 22.477], [0.61, 5.321, 20.375], [3.537, 5.437, 19.696], [9.505, 8.232, 15.398], [10.043, 7.117, 21.992], [2.074, 7.118, 22.197], [10.12, 1.359, 13.252], [10.092, 1.868, 23.952], [7.652, 8.867, 24.001], [7.651, 5.362, 24.006], [7.213, 9.035, 18.627], [6.209, 8.866, 22.479], [3.268, 3.374, 18.086], [5.399, 5.234, 16.874], [2.401, 1.866, 24.013], [9.969, 7.228, 19.821], [9.782, 0.161, 19.899], [6.403, 7.111, 18.638], [2.402, 8.867, 24.012], [1.665, 8.979, 17.003], [3.546, 7.116, 23.589], [7.323, 0.116, 22.186], [4.794, 3.623, 22.002], [2.074, 0.116, 22.199], [3.555, 8.431, 19.515], [0.961, 1.866, 22.481], [5.935, 1.814, 20.377], [7.004, 5.153, 18.163], [8.747, 5.625, 19.475], [10.093, 8.862, 23.952], [8.798, 7.112, 23.578], [9.726, 3.769, 19.808], [7.65, 1.864, 24.0], [4.49, 0.04, 19.877], [4.888, 7.025, 19.943], [0.96, 8.865, 22.48], [1.902, 5.286, 18.521], [7.324, 3.616, 22.187], [6.005, 5.178, 20.273], [1.176, 7.139, 18.7], [1.013, 9.959, 14.567], [7.32, 7.114, 22.194], [3.546, 3.616, 23.588], [10.092, 5.363, 23.949], [8.797, 3.613, 23.576], [0.79, 9.063, 20.23], [0.432, 0.426, 18.263], [4.843, 5.367, 23.963], [10.351, 1.232, 15.833], [2.4, 5.367, 24.008], [4.588, 3.554, 19.856], [3.993, 3.433, 15.156], [8.67, 1.943, 20.178], [4.845, 8.868, 23.958], [6.206, 5.364, 22.485], [8.408, 0.202, 18.266], [0.243, 7.844, 13.333], [6.417, 1.67, 15.504], [3.889, 4.353, 16.619], [1.989, 8.866, 18.773], [7.159, 8.578, 16.59], [5.898, 3.332, 18.365], [9.655, 3.913, 15.687], [9.274, 8.102, 17.887], [-0.24, 4.78, 10.042], [5.86, 6.468, 14.893], [3.601, 9.271, 15.299], [5.86, 0.137, 18.418], [0.669, 3.61, 18.4]]}, "run_times": ["melt and quench of 2 cells with the learned potential PET-MAD, 64 runs (158 atoms): 2,006 to 5,754 s each on 4 vCPUs (AMD EPYC, Intel Xeon).", "r²SCAN relaxation, 123 runs (158 atoms): 98 to 1,261 s each on 16 vCPUs (AMD EPYC, Intel Xeon).", "HSE06 single point, 4 runs (158 atoms): 378 to 661 s each on 16 vCPUs (AMD EPYC, Intel Xeon)."]}